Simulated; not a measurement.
{"formula": "C7H8BrNO2", "space_group": "P2_1/c", "property": "relaxed structure and formation energy", "method": {"name": "r²SCAN+rVV10", "program": "dft", "known_error": "On molecular and organic crystals with hydrogen in our tests, none with a Hubbard U, it put 14 formation energies 0.1 eV per atom below their measured enthalpies, and made volumes 5% too small, on average. Its competing phases and elements may have used any of our builds. Put on one zero, their energies agreed within 0.13 meV per atom in nine of ten, but about one magnetic run in fifty ended in another state."}, "notes": ["The hull is built from a list of measured and predicted phases of these elements, in the same method. Most of those were relaxed by a learned potential and then loosely by DFT, which in a few left the potential's cell as it was.", "The formation energy leaves out zero-point energy, which matters with so much hydrogen, and in our tests those of compounds rich in N–H bonds lay 0.06 to 0.19 eV per atom below their measured enthalpies.", "The cohesive energy is relative to free atoms, and not to free molecules.", "An organic compound can lie far above the hull and still keep, since its bonds change only over high barriers.", "The groups are judged by their atoms' distances, and leave out bonds to metals.", "A label such as C1 counts that element's sites, in the structure's order.", "The formation energy is relative to graphite, H₂ molecules, O₂ molecules, N₂ molecules and solid Br₂.", "Our list of phases has no other structure of this formula, so none was compared.", "In a crystal of molecules, the gap in r²SCAN+rVV10 was typically 35 to 45% narrower than by G₀W₀ in our tests."], "values": {"formation_energy_eV_per_atom": -0.359, "energy_above_hull_meV_per_atom": 167, "cohesive_energy_eV_per_atom": 4.81, "band_gap_eV": 3.08, "gap_is_direct": true, "least_direct_gap_eV": 3.08, "density_g_per_cm3": 1.87, "volume_Å3_per_atom": 10.19, "magnetic_order": "none", "covalent_groups_of_non_metals_per_formula_unit": {"C7H8NO2": 1}, "dimensions_of_bonding": 0, "is_polar": false, "nearest_neighbours_Å": {"H–O": 1.0, "H–N": 1.03, "C–H": 1.08, "C–O": 1.23, "C–C": 1.38, "H–Br": 2.17}, "neighbours": {"C1": "2 C at 1.39 Å and 1 N at 1.45 Å", "C2": "3 C (2 at 1.40 and 1 at 1.48 Å)", "C3, C5, C6 and C7": "1 H at 1.08 to 1.09 Å and 2 C at 1.38 to 1.40 Å (C–C–C 119 to 120°)", "C4": "2 O at 1.23 and 1.31 Å (124° apart) and 1 C at 1.48 Å", "H1": "1 N at 1.03 Å, facing 1 O at 2.17 Å (N–H···O 134°)", "H2": "1 N at 1.04 Å, facing 1 O at 1.68 Å (N–H···O 178°)", "H3": "1 N at 1.04 Å, facing 1 Br at 2.23 Å (N–H···Br 168°)", "H4, H5, H6 and H8": "1 C at 1.08 to 1.09 Å", "H7": "1 O at 1.00 Å, facing 1 Br at 2.17 Å (O–H···Br 172°)", "O1": "1 C at 1.23 Å", "O2": "1 H at 1.00 Å and 1 C at 1.31 Å", "N": "3 H (1 at 1.03 and 2 at 1.04 Å) and 1 C at 1.45 Å", "Br": "2 H at 2.17 and 2.23 Å (86° apart)"}, "lowest_mixture_of_other_formulas": [{"formula": "C", "share_of_atoms": 0.368}, {"formula": "H2O", "space_group": "R-3", "share_of_atoms": 0.316, "formation_energy_eV_per_atom": -1.067, "structure_is_from": "the Materials Project"}, {"formula": "NH4Br", "space_group": "P-43m", "share_of_atoms": 0.316, "formation_energy_eV_per_atom": -0.6, "structure_is_from": "the Materials Project"}], "energy_above_that_mixture_meV_per_atom": 167}, "structure": {"cell": {"a": 5.908, "b": 8.238, "c": 16.034, "beta": 97.31}, "sites": [["C", "4e", 0.0304, 0.112, 0.128], ["C", "4e", 0.0802, 0.7099, 0.0165], ["C", "4e", 0.126, 0.2051, 0.9961], ["C", "4e", 0.14, 0.626, 0.0978], ["C", "4e", 0.172, 0.6996, 0.3819], ["C", "4e", 0.183, 0.1163, 0.069], ["C", "4e", 0.2265, 0.7095, 0.9547], ["H", "4e", 0.022, 0.0956, 0.8065], ["H", "4e", 0.037, 0.0639, 0.2555], ["H", "4e", 0.2486, 0.5297, 0.7105], ["H", "4e", 0.2393, 0.209, 0.9479], ["H", "4e", 0.2862, 0.6952, 0.334], ["H", "4e", 0.3415, 0.0486, 0.08], ["H", "4e", 0.3423, 0.0261, 0.6577], ["H", "4e", 0.3839, 0.6406, 0.9639], ["O", "4e", 0.0373, 0.6553, 0.1581], ["O", "4e", 0.309, 0.5217, 0.0999], ["N", "4e", 0.0785, 0.0075, 0.2011], ["Br", "4e", 0.4184, 0.1599, 0.7743]], "relaxed_in": "r²SCAN+rVV10", "before_relaxation": {"source": "a measured one from the Crystallography Open Database", "space_group": "P2_1/c", "cell": {"a": 5.821, "b": 8.51, "c": 16.648, "beta": 96.66}, "sites": [["C", "4e", 0.031, 0.1323, 0.1267], ["C", "4e", 0.0832, 0.7113, 0.0172], ["C", "4e", 0.1214, 0.2027, 0.9954], ["C", "4e", 0.1431, 0.6356, 0.0972], ["C", "4e", 0.1705, 0.7182, 0.3841], ["C", "4e", 0.1801, 0.1246, 0.0683], ["C", "4e", 0.2277, 0.7023, 0.9563], ["H", "4e", 0.016, 0.018, 0.788], ["H", "4e", 0.073, 0.099, 0.242], ["H", "4e", 0.205, 0.505, 0.704], ["H", "4e", 0.219, 0.1975, 0.955], ["H", "4e", 0.2672, 0.7229, 0.3434], ["H", "4e", 0.3175, 0.0683, 0.0774], ["H", "4e", 0.3573, 0.003, 0.6412], ["H", "4e", 0.3626, 0.6429, 0.9641], ["O", "4e", 0.0421, 0.6662, 0.1549], ["O", "4e", 0.3162, 0.5362, 0.0996], ["N", "4e", 0.0844, 0.0442, 0.2016], ["Br", "4e", 0.4122, 0.1361, 0.7737]]}}, "measured": ["The calculation began from the structure of COD 2016546 (Acta Crystallographica C, 2008, doi:10.1107/S0108270108006471)."], "notes_on_the_results": {"notes": ["DFT reaches this structure both by itself and after a learned potential has taken the relaxation's first steps. No distortion of lower symmetry was looked for, except any that an order of spins or orbitals brings, so the crystal may be unstable against one.", "Its volume ends 5% smaller than in the measured structure from which it began. The calculation leaves out thermal and zero-point expansion.", "The strongest bonds, judged by their lengths, form separate C₇H₈O₂N groups and single Br atoms, and the shortest contact between those is H–O at 1.68 Å. That joins two of one kind of part, and not parts of different kinds. Between atoms other than H it is O–N at 2.73 Å.", "No moments survive from a start with parallel spins.", "The band gap is direct, at the zone-boundary point k = (0.5, 0, 0). Here k is in the reciprocal axes of the conventional cell."]}, "run_times": {"relaxation_and_ground_state": ["The learned potential PET-MAD, first guess at the structure, which DFT may not use (76 atoms): 28 s on 4 vCPUs (Intel Xeon).", "r²SCAN+rVV10 single point, 2 runs (76 atoms, 12 k-points, spin-polarised): 17 to 23 s each on 16 vCPUs (Intel Xeon).", "r²SCAN+rVV10 relaxation, 4 runs (76 atoms): from 25 s (12 k-points, 6 steps) to 54 s (12 k-points, 14 steps) on 16 vCPUs (Intel Xeon), summing to 2.8 min.", "r²SCAN+rVV10 single point with band energies, 3 runs (76 atoms, 12 k-points): from 18 s (bands at 17 k-points) to 59 s (bands at 63 k-points) on 16 vCPUs (Intel Xeon), summing to 1.7 min.", "Together these used 84 vCPU-minutes."]}}